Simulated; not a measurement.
{"formula": "NiPtGa2", "space_group": "C2/m", "property": "optical response and colour of a metal", "method": {"name": "r²SCAN", "program": "dft", "known_error": "In our tests on 21 metals, its reflectance near 633 nm missed the measured one by 4 percentage points in the median, but by 19 to 28 in copper, TiN and AuAl₂, and in an earlier test by 38 in VN."}, "notes": ["The spectrum is that of independent particles, without local fields or spin–orbit coupling. The free electrons' damping isn't calculated, but taken as 0.1 eV. The transitions between bands are smeared by 0.1 eV, and their lifetimes, which would smooth peaks and dips, are left out.", "A reflectance is a flat surface's at normal incidence, and the colour is that of its mirror reflection in daylight. They and ε are means over polarisations. The film is free-standing and has that mean ε, and the sunlight is AM1.5G. The sphere is far smaller than the wavelength, and a value for a range is a mean over photon energy.", "The lowest plasmon is taken as the first energy at which ε₁ rises through zero with an ε₂ under 2, or under 5 if that zero is sharp. The strongest peak of energy loss can lie far higher. Over 8 eV ε₁ often grazes zero, so the plasmon can be many eV wide, and another zero could have counted. Its energy hasn't been tested against measurement."], "values": {"unscreened_plasma_energy_of_free_electrons_eV": 5.03, "least_unscreened_plasma_energy_over_polarisations_eV": 4.75, "polarisation_of_plasmon_and_onset": "in the direction in which the crystal conducts best", "lowest_plasmon_eV": 14.73, "interband_onset_eV": null, "reflectance_percent": {"450 nm": 45, "550 nm": 50, "633 nm": 54, "650 nm": 55}, "permittivity_at_633_nm": {"ε1": -2.8, "ε2": 17}, "interband_ε2": {"0.5 eV": 61, "0.75 eV": 42, "1 eV": 26, "1.25 eV": 20, "1.5 eV": 19, "2 eV": 17, "3 eV": 10, "5 eV": 10}, "plasmonic_quality_−ε1/ε2_at_633_nm": 0.16, "colour_CIELAB": {"L*": 76, "a*": 1, "b*": 5, "C*": 5}, "sunlight_absorbed_by_an_opaque_piece_percent": 41, "daylight_through_a_10_nm_film_percent": 30, "width_of_hyperbolic_range_eV": 0.0, "absorption_of_a_small_sphere_in_water_um2_per_um3": {"400 to 700 nm": 19, "700 to 1350 nm": 6.5}, "mean_interband_ε2_from_800_to_2500_nm": 32}, "structure": {"cell": {"a": 13.018, "b": 2.732, "c": 7.045, "beta": 108.88}, "sites": [["Ni", "4i", 0.0712, 0, 0.1765], ["Pt", "4i", 0.233, 0, 0.7815], ["Ga", "4i", 0.3599, 0, 0.5332], ["Ga", "4i", 0.4085, 0, 0.1113]], "relaxed_in": "r²SCAN", "starting_structure": "a calculated one from the Alexandria database"}, "ground_state": {"method": "r²SCAN", "program": "dft", "energy_above_hull_meV_per_atom": 110, "magnetic_order": "none"}, "notes_on_the_results": {"notes": ["The free electrons' plasma energy is 5.03 eV (5.4 along b, 4.9 along c and 4.8 perpendicular to the bc plane). The plasmon is given for light polarised in the direction in which the crystal conducts best. That polarisation's ε₁ first rises through zero at 2.10 eV, but with an ε₂ of 9.2 that is too damped to count as a plasmon. The lowest zero that is sharp, or has little loss, is the plasmon at 14.73 eV.", "For light polarised in the direction in which the crystal conducts best, the ε₂ of the transitions between bands is already over 1 at 0.3 eV, the lowest energy that is looked at, so no onset is given. A clear window, in which it stays under 1 just above the plasmon, is looked for only where the plasmon lies under 5 eV.", "At 633 nm, by axis, ε is −5.1 + 21i at 41° from c, −2.3 + 10i along b and −0.82 + 20i at 22° from a. Depending on the polarisation, the reflectance runs from 48 to 61%, a contrast of 13 points.", "The absorption of a small sphere of it in water has no strong, clear peak between 0.5 and 5 eV, but rises to 46 μm² per μm³ by 5 eV. The sphere's plasmon needs ε₁ near −3.5 and a small ε₂.", "From 2.11 eV to 5.48 eV, ε₁ is negative for one polarisation and positive for another, and that is the widest of several such stretches. But to count as hyperbolic it has to be larger in size than ε₂ in both, and no such range is 0.05 eV wide. Within that stretch it comes nearest at 2.82 eV, where ε is −4.4 + 11i at 9° from c and 3.6 + 8.9i along b."]}, "run_times": {"this_property": ["r²SCAN single point with independent-particle optics (8 atoms, 540 k-points, 270-point k-mesh for the optics, 121 bands, k·p interpolation between the k-points): 3.1 min on 4 vCPUs (Intel Xeon)."]}}